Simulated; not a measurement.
{"formula": "NbIr8", "space_group": "I4/mmm", "property": "optical response and colour of a metal", "method": {"name": "r²SCAN", "program": "dft", "known_error": "In our tests on 21 metals, its reflectance near 633 nm missed the measured one by 4 percentage points in the median, but by 19 to 28 in copper, TiN and AuAl₂, and in an earlier test by 38 in VN."}, "notes": ["The spectrum is that of independent particles, without local fields or spin–orbit coupling. The free electrons' damping isn't calculated, but taken as 0.1 eV. The transitions between bands are smeared by 0.1 eV, and their lifetimes, which would smooth peaks and dips, are left out.", "A reflectance is a flat surface's at normal incidence, and the colour is that of its mirror reflection in daylight. They and ε are means over polarisations. The film is free-standing and has that mean ε, and the sunlight is AM1.5G. The sphere is far smaller than the wavelength, and a value for a range is a mean over photon energy. The dip is the lowest clear local minimum from 390 to 750 nm, and its place is only rough.", "The lowest plasmon is taken as the first energy at which ε₁ rises through zero with an ε₂ under 2, or under 5 if that zero is sharp. The strongest peak of energy loss can lie far higher. Over 8 eV ε₁ often grazes zero, so the plasmon can be many eV wide, and another zero could have counted. Its energy hasn't been tested against measurement."], "structure": {"cell": {"a": 8.215, "c": 3.872}, "sites": [["Nb", "2a", 0, 0, 0], ["Ir", "8h", 0.335, 0.335, 0], ["Ir", "8i", 0.3328, 0, 0]], "relaxed_in": "r²SCAN", "starting_structure": "a calculated one from the Open Quantum Materials Database"}, "values": {"unscreened_plasma_energy_of_free_electrons_eV": 5.62, "least_unscreened_plasma_energy_over_polarisations_eV": 5.3, "polarisation_of_plasmon_and_onset": "along c", "lowest_plasmon_eV": 13.78, "interband_onset_eV": null, "reflectance_percent": {"450 nm": 69, "550 nm": 65, "633 nm": 66, "650 nm": 66}, "permittivity_at_633_nm": {"ε1": -7.1, "ε2": 37}, "dip_in_reflectance": {"wavelength_nm": 540, "reflectance_percent": 65}, "interband_ε2": {"0.5 eV": 212, "0.75 eV": 99, "1 eV": 60, "1.25 eV": 44, "1.5 eV": 37, "2 eV": 36, "3 eV": 27, "5 eV": 8.2}, "plasmonic_quality_−ε1/ε2_at_633_nm": 0.19, "colour_CIELAB": {"L*": 85, "a*": 2, "b*": -3, "C*": 3}, "sunlight_absorbed_by_an_opaque_piece_percent": 27, "daylight_through_a_10_nm_film_percent": 10, "width_of_hyperbolic_range_eV": 0.0, "absorption_of_a_small_sphere_in_water_um2_per_um3": {"400 to 700 nm": 7.4, "700 to 1350 nm": 2.8}, "mean_interband_ε2_from_800_to_2500_nm": 76}, "ground_state": {"method": "r²SCAN", "program": "dft", "energy_above_hull_meV_per_atom": 53, "magnetic_order": "none"}, "notes_on_the_results": {"notes": ["The free electrons' plasma energy is 5.62 eV (5.3 across c and 6.2 along c). The plasmon is given for light polarised along c, where the crystal conducts best. That polarisation's ε₁ first rises through zero at 9.48 eV, but with an ε₂ of 3.8 that is too damped to count as a plasmon. With such a loss a zero counts only if its width is under a fifth of its energy, and this one's width is 9.26 eV. The lowest zero that is sharp, or has little loss, is the plasmon at 13.78 eV.", "For light polarised along c, the ε₂ of the transitions between bands is already over 1 at 0.3 eV, the lowest energy that is looked at, so no onset is given. A clear window, in which it stays under 1 just above the plasmon, is looked for only where the plasmon lies under 5 eV.", "The absorption of a small sphere of it in water has no strong, clear peak between 0.5 and 5 eV, but rises to 47 μm² per μm³ by 5 eV. The sphere's plasmon needs ε₁ near −3.5 and a small ε₂."]}, "run_times": {"this_property": ["r²SCAN single point with independent-particle optics (9 atoms, 648 k-points, 162 bands, k·p interpolation between the k-points): 2.4 min on 4 vCPUs (AMD EPYC)."]}}